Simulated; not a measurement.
{"material": "amorphous Nb₀.₇Si₀.₃O₂.₃₅ on SiGe", "family": "amorphous insulators on silicon, germanium and other cubic channels", "design": {"channel": "SiGe", "host": "Nb", "guest": "Si", "share": 0.3, "nitrogen": 0}, "what": "one periodic stack of amorphous Nb₀.₇Si₀.₃O₂.₃₅ and SiGe(001), with two interfaces", "formula": "Nb26Ge44O103Si55", "method": "A stack is periodic, with two abrupt interfaces on SiGe(001), and has no native oxide, interlayer, hydrogen or fixed charge. The insulator has just enough extra anions to take the electrons of the faces' cut bonds. The channel is an unstrained, ordered cell of eight atoms, and not a random alloy. The insulator was melted and quenched between the faces by the learned potential PET-MAD, with every mass set to 25 u, under restraints that keep the channel whole, its back bonds free of anions, the anions apart and the film unpolarised. Then r²SCAN relaxed it for up to about eight steps at one k-point, with the channel's inner planes held, and lined up the two sides by the potentials at their atoms. The insulator's edges are medians over 6 cells of the glass alone, which PET-MAD quenched and r²SCAN relaxed. They are from PBE0 with 1/ε∞ of exact exchange, in one snapshot of PET-MAD's zero-point and 300 K vibrations. The channel's edges are HSE06's at r²SCAN's lattice, with the valence edge raised as spin–orbit coupling raises r²SCAN's. The code is our DFT code, but for the channel's lattice and spin–orbit shift and the glass's ε∞, which are VASP's.", "check_against_measurements": {"summary": "This method failed its check, against internal photoemission from one group on 12 channels and photoemission from seven groups on silicon. Between channels, a change in the insulator's conduction edge over the channel's valence edge was 0.68 eV off (root mean square), where 0.5 was allowed and predicting no change gives 0.70. A change of insulator was 0.69 eV off for electrons, against 0.64, and 0.87 for holes, against 0.92. Without silica, both were about twice as far off as predicting no change. Against internal photoemission, the conduction edges of insulators other than silica lay 0.5 eV too low on silicon, on average, and 0.5 eV too high on germanium. Barriers for holes were 0.7 eV too high on average, and Al₂O₃'s and HfO₂'s on silicon 0.9 to 2.3 eV too high. Nine of the alloy channels weren't compared, SiGe among them. The channel's gap, which the barrier for electrons subtracts, is unchecked, as are the density, the permittivity and the bonds.", "properties": {}}, "caveats": ["The potential feels no long-range field, and it sets where the ions near the interface end up, and so the interface's dipole. Melting eight pairs again in r²SCAN moved their mean barriers by up to 0.7 eV, and the standard errors leave that out.", "A stack has a gap if r²SCAN gives it over 0.3 eV at its one k-point. The others are averaged in, and the mean is unsound if they are the majority.", "By our own rule, a cell is partly crystallised if its cations' strongest Bragg peak is over half a perfect crystal's. Glassy ones have 0.15 to 0.4 of it, and some lie between.", "The hybrid's gaps of these glasses can miss those of real films by about 2 eV either way. Silica's is 9.9 eV against a measured 8.9 (Afanas'ev and Stesmans, 2000)."], "this_stack": {"electron_barrier_ev": 0.252, "hole_barrier_ev": 4.581, "r2scan_gap_at_one_k_point_ev": 0.015}, "mean_of_all_stacks": {"electron_barrier_ev": 0.455, "hole_barrier_ev": 4.378, "percent_with_a_gap": 60.0}, "partly_crystallised": false, "strongest_bragg_peak_of_the_cations": 0.227, "mean_atom_of_the_channel_faces": {"bonds_to_insulator_anions": 2.188, "bonds_to_insulator_cations": 0.0, "bonds_along_the_face": 0.0, "share_with_under_four_bonds": 0.0}, "largest_force_left_ev_angstrom": 0.1, "quench_ps": 13.8, "structure_from_learned_potential": {"lattice_angstrom": [[11.106, 0.0, 0.0], [0.0, 11.106, 0.0], [0.0, 0.0, 36.767]], "sites_fractional": [["Si", 0.0343, 0.035, 0.3809], ["Ge", 0.2292, 0.2544, 0.3717], ["Si", 0.0191, 0.4965, 0.3762], ["Ge", 0.3104, 0.7734, 0.3778], ["Si", 0.4982, 0.9943, 0.3705], ["Ge", 0.7049, 0.1968, 0.3766], ["Si", 0.5782, 0.5188, 0.3969], ["Ge", 0.73, 0.7628, 0.3781], ["Si", 0.1159, 0.3806, 0.3324], ["Ge", 0.3772, 0.1323, 0.3386], ["Si", 0.1346, 0.8792, 0.3457], ["Ge", 0.4053, 0.6119, 0.3398], ["Si", 0.6153, 0.3821, 0.3457], ["Ge", 0.8794, 0.1175, 0.3412], ["Si", 0.6203, 0.877, 0.3336], ["Ge", 0.8858, 0.635, 0.345], ["Si", 0.9952, 0.2458, 0.3009], ["Ge", 0.2469, 0.0021, 0.3029], ["Si", 0.0091, 0.7561, 0.3053], ["Ge", 0.2536, 0.5094, 0.3015], ["Si", 0.5042, 0.2582, 0.3033], ["Ge", 0.7517, 0.002, 0.3006], ["Si", 0.5019, 0.7463, 0.2996], ["Ge", 0.7513, 0.5033, 0.306], ["Si", 0.1223, 0.125, 0.2643], ["Ge", 0.3778, 0.375, 0.2643], ["Si", 0.1223, 0.625, 0.2643], ["Ge", 0.3778, 0.875, 0.2643], ["Si", 0.6223, 0.125, 0.2643], ["Ge", 0.8778, 0.375, 0.2643], ["Si", 0.6223, 0.625, 0.2643], ["Ge", 0.8778, 0.875, 0.2643], ["Si", 0.0027, 0.0, 0.2266], ["Ge", 0.2472, 0.25, 0.2266], ["Si", 0.0027, 0.5, 0.2266], ["Ge", 0.2472, 0.75, 0.2266], ["Si", 0.5027, 0.0, 0.2266], ["Ge", 0.7472, 0.25, 0.2266], ["Si", 0.5027, 0.5, 0.2266], ["Ge", 0.7472, 0.75, 0.2266], ["Si", 0.1223, 0.375, 0.1888], ["Ge", 0.3778, 0.125, 0.1888], ["Si", 0.1223, 0.875, 0.1888], ["Ge", 0.3778, 0.625, 0.1888], ["Si", 0.6223, 0.375, 0.1888], ["Ge", 0.8778, 0.125, 0.1888], ["Si", 0.6223, 0.875, 0.1888], ["Ge", 0.8778, 0.625, 0.1888], ["Si", 0.0027, 0.25, 0.151], ["Ge", 0.2472, 0.0, 0.151], ["Si", 0.0027, 0.75, 0.151], ["Ge", 0.2472, 0.5, 0.151], ["Si", 0.5027, 0.25, 0.151], ["Ge", 0.7472, 0.0, 0.151], ["Si", 0.5027, 0.75, 0.151], ["Ge", 0.7472, 0.5, 0.151], ["Si", 0.1223, 0.125, 0.1133], ["Ge", 0.3778, 0.375, 0.1133], ["Si", 0.1223, 0.625, 0.1133], ["Ge", 0.3778, 0.875, 0.1133], ["Si", 0.6223, 0.125, 0.1133], ["Ge", 0.8778, 0.375, 0.1133], ["Si", 0.6223, 0.625, 0.1133], ["Ge", 0.8778, 0.875, 0.1133], ["Si", 0.9989, 0.0043, 0.074], ["Ge", 0.2447, 0.2508, 0.0746], ["Si", 0.9956, 0.5076, 0.0773], ["Ge", 0.2377, 0.7562, 0.0766], ["Si", 0.5006, 0.0018, 0.0762], ["Ge", 0.7439, 0.2531, 0.0745], ["Si", 0.5014, 0.4985, 0.074], ["Ge", 0.7477, 0.7474, 0.0751], ["Si", 0.1108, 0.3835, 0.0405], ["Ge", 0.3976, 0.1457, 0.0386], ["Si", 0.1168, 0.8788, 0.0358], ["Ge", 0.3695, 0.6301, 0.0417], ["Si", 0.6218, 0.3767, 0.0336], ["Ge", 0.8783, 0.1349, 0.036], ["Si", 0.615, 0.8688, 0.0389], ["Ge", 0.8951, 0.6446, 0.0376], ["Si", 0.9727, 0.2935, 0.0006], ["Ge", 0.2781, 0.9948, 0.0055], ["Si", 0.0414, 0.7577, 0.9859], ["Ge", 0.2196, 0.5299, 0.0045], ["Si", 0.5694, 0.2514, 0.9829], ["Ge", 0.7243, 0.0162, 0.004], ["Si", 0.464, 0.7692, 0.0035], ["Ge", 0.7681, 0.5042, 0.0011], ["O", 0.7212, 0.0954, 0.8976], ["Nb", 0.8773, 0.9645, 0.7481], ["O", 0.2775, 0.3988, 0.7091], ["O", 0.2069, 0.2984, 0.9138], ["Nb", 0.8463, 0.9469, 0.4523], ["Si", 0.9716, 0.4557, 0.8804], ["Nb", 0.222, 0.5319, 0.6843], ["O", 0.4969, 0.8097, 0.6559], ["O", 0.5356, 0.9482, 0.9145], ["Si", 0.7943, 0.1531, 0.524], ["O", 0.049, 0.2453, 0.9661], ["Nb", 0.3553, 0.3556, 0.9329], ["O", 0.2365, 0.6766, 0.7613], ["O", 0.7214, 0.951, 0.6368], ["O", 0.256, 0.4826, 0.5608], ["O", 0.2268, 0.7213, 0.6577], ["Nb", 0.8125, 0.374, 0.4357], ["O", 0.9531, 0.0169, 0.7042], ["O", 0.7516, 0.8997, 0.7828], ["Nb", 0.0184, 0.4071, 0.8028], ["O", 0.6944, 0.5889, 0.8865], ["Nb", 0.5343, 0.2989, 0.5488], ["O", 0.26, 0.9152, 0.7989], ["O", 0.5407, 0.1526, 0.5838], ["O", 0.091, 0.5803, 0.7096], ["Nb", 0.2821, 0.5173, 0.4259], ["Nb", 0.5788, 0.4599, 0.7744], ["Nb", 0.302, 0.3956, 0.5204], ["O", 0.4436, 0.2362, 0.901], ["O", 0.6628, 0.3594, 0.87], ["O", 0.3598, 0.6224, 0.7033], ["O", 0.3387, 0.1279, 0.8131], ["O", 0.4574, 0.5857, 0.7704], ["O", 0.4751, 0.4379, 0.5242], ["Nb", 0.8304, 0.6792, 0.9255], ["O", 0.3782, 0.2436, 0.534], ["O", 0.6523, 0.2769, 0.7863], ["O", 0.9657, 0.5457, 0.7759], ["O", 0.1391, 0.6824, 0.5815], ["Nb", 0.3748, 0.8073, 0.6834], ["O", 0.9804, 0.7978, 0.7418], ["O", 0.277, 0.4631, 0.9641], ["O", 0.4645, 0.4805, 0.9163], ["O", 0.8045, 0.1205, 0.7522], ["Si", 0.0731, 0.2458, 0.9229], ["O", 0.0903, 0.1792, 0.5763], ["O", 0.4551, 0.3723, 0.8235], ["O", 0.9084, 0.7235, 0.9678], ["O", 0.0204, 0.4033, 0.5722], ["Nb", 0.656, 0.021, 0.5925], ["O", 0.6761, 0.2451, 0.5241], ["O", 0.9327, 0.0691, 0.6337], ["O", 0.6731, 0.8875, 0.8576], ["O", 0.1271, 0.92, 0.6082], ["O", 0.9277, 0.4109, 0.3994], ["Si", 0.4309, 0.8744, 0.8938], ["Nb", 0.4786, 0.2286, 0.8067], ["O", 0.1277, 0.1428, 0.3903], ["Nb", 0.0826, 0.0804, 0.6174], ["O", 0.7649, 0.2158, 0.4222], ["Si", 0.7163, 0.4868, 0.8556], ["O", 0.2674, 0.3541, 0.4079], ["O", 0.8552, 0.8268, 0.901], ["O", 0.7811, 0.0693, 0.5602], ["O", 0.1243, 0.5466, 0.4024], ["Nb", 0.1516, 0.963, 0.9225], ["O", 0.0661, 0.7391, 0.809], ["O", 0.8596, 0.46, 0.8513], ["O", 0.7765, 0.1086, 0.8209], ["O", 0.5897, 0.902, 0.5716], ["O", 0.7528, 0.8523, 0.4187], ["O", 0.6788, 0.4749, 0.4268], ["O", 0.2205, 0.0455, 0.9618], ["O", 0.4643, 0.7295, 0.8947], ["O", 0.6653, 0.4843, 0.7372], ["O", 0.2181, 0.4625, 0.6361], ["O", 0.1438, 0.3605, 0.7799], ["O", 0.0272, 0.5947, 0.6319], ["O", 0.5059, 0.9852, 0.7922], ["O", 0.5421, 0.3743, 0.5953], ["O", 0.0653, 0.1079, 0.909], ["O", 0.3361, 0.1731, 0.7098], ["Nb", 0.1243, 0.5141, 0.5952], ["O", 0.6375, 0.2797, 0.9439], ["O", 0.6746, 0.1915, 0.6418], ["Si", 0.3736, 0.6716, 0.7473], ["O", 0.3737, 0.8731, 0.9891], ["O", 0.8712, 0.3865, 0.986], ["O", 0.0744, 0.8519, 0.9509], ["O", 0.1459, 0.3109, 0.5189], ["O", 0.4134, 0.1294, 0.6431], ["O", 0.4102, 0.9244, 0.8528], ["O", 0.2992, 0.8878, 0.9118], ["Nb", 0.8519, 0.9357, 0.6682], ["O", 0.4234, 0.8026, 0.7345], ["Si", 0.3098, 0.1018, 0.6724], ["O", 0.6108, 0.658, 0.3887], ["O", 0.1296, 0.6428, 0.9826], ["Si", 0.3777, 0.9858, 0.8144], ["O", 0.8695, 0.3913, 0.4786], ["O", 0.993, 0.9824, 0.7896], ["O", 0.4097, 0.8988, 0.3916], ["O", 0.451, 0.503, 0.4175], ["O", 0.7747, 0.8849, 0.7101], ["O", 0.4928, 0.677, 0.9693], ["Nb", 0.6091, 0.2248, 0.8949], ["O", 0.6001, 0.1123, 0.9914], ["O", 0.9741, 0.3318, 0.9032], ["O", 0.1815, 0.1433, 0.6541], ["O", 0.9165, 0.844, 0.4787], ["O", 0.4263, 0.273, 0.9721], ["O", 0.9515, 0.5719, 0.906], ["O", 0.2953, 0.6891, 0.4194], ["Nb", 0.5545, 0.6243, 0.9248], ["Nb", 0.5339, 0.2539, 0.6344], ["Nb", 0.1025, 0.897, 0.8186], ["Si", 0.0396, 0.2796, 0.547], ["O", 0.7684, 0.9681, 0.9595], ["O", 0.797, 0.0734, 0.4871], ["O", 0.0797, 0.4519, 0.8506], ["O", 0.9501, 0.8137, 0.6487], ["O", 0.2977, 0.9596, 0.6804], ["O", 0.6704, 0.7628, 0.9303], ["O", 0.9679, 0.9982, 0.4187], ["O", 0.895, 0.2928, 0.7935], ["O", 0.1065, 0.9229, 0.8673], ["O", 0.2728, 0.4829, 0.476], ["Nb", 0.0622, 0.6709, 0.7587], ["O", 0.5975, 0.0811, 0.3911], ["O", 0.7195, 0.5601, 0.9558], ["O", 0.5631, 0.1439, 0.8436], ["O", 0.4565, 0.3204, 0.7534], ["O", 0.918, 0.2283, 0.53], ["Nb", 0.095, 0.7561, 0.6267], ["Si", 0.7822, 0.2054, 0.7878], ["Nb", 0.7137, 0.9301, 0.9129], ["O", 0.6668, 0.5197, 0.8158], ["Si", 0.3939, 0.3067, 0.7139], ["Nb", 0.663, 0.9796, 0.818], ["O", 0.4806, 0.3338, 0.6791]]}, "structure_after_r2scan": {"lattice_angstrom": [[11.106, 0.0, 0.0], [0.0, 11.106, 0.0], [0.0, 0.0, 36.767]], "sites_fractional": [["Si", 0.0389, 0.0281, 0.3801], ["Ge", 0.229, 0.2494, 0.3713], ["Si", 0.0211, 0.4938, 0.3772], ["Ge", 0.3147, 0.7714, 0.3798], ["Si", 0.5007, 0.991, 0.3714], ["Ge", 0.7085, 0.1918, 0.3779], ["Si", 0.5843, 0.5091, 0.3979], ["Ge", 0.731, 0.7531, 0.3772], ["Si", 0.1145, 0.3757, 0.3332], ["Ge", 0.3791, 0.1297, 0.3395], ["Si", 0.1393, 0.8749, 0.3452], ["Ge", 0.3983, 0.6118, 0.3393], ["Si", 0.6204, 0.3763, 0.3461], ["Ge", 0.8805, 0.1129, 0.3415], ["Si", 0.621, 0.8721, 0.3343], ["Ge", 0.8889, 0.6316, 0.3454], ["Si", 0.9936, 0.2439, 0.3009], ["Ge", 0.2487, 0.0013, 0.3029], ["Si", 0.0093, 0.7546, 0.305], ["Ge", 0.2503, 0.5053, 0.3014], ["Si", 0.5038, 0.2563, 0.3034], ["Ge", 0.7503, 0.9991, 0.3008], ["Si", 0.5004, 0.7446, 0.2999], ["Ge", 0.7524, 0.5015, 0.3062], ["Si", 0.1223, 0.125, 0.2643], ["Ge", 0.3778, 0.375, 0.2643], ["Si", 0.1223, 0.625, 0.2643], ["Ge", 0.3778, 0.875, 0.2643], ["Si", 0.6223, 0.125, 0.2643], ["Ge", 0.8778, 0.375, 0.2643], ["Si", 0.6223, 0.625, 0.2643], ["Ge", 0.8778, 0.875, 0.2643], ["Si", 0.0027, 0.0, 0.2266], ["Ge", 0.2472, 0.25, 0.2266], ["Si", 0.0027, 0.5, 0.2266], ["Ge", 0.2472, 0.75, 0.2266], ["Si", 0.5027, 0.0, 0.2266], ["Ge", 0.7472, 0.25, 0.2266], ["Si", 0.5027, 0.5, 0.2266], ["Ge", 0.7472, 0.75, 0.2266], ["Si", 0.1223, 0.375, 0.1888], ["Ge", 0.3778, 0.125, 0.1888], ["Si", 0.1223, 0.875, 0.1888], ["Ge", 0.3778, 0.625, 0.1888], ["Si", 0.6223, 0.375, 0.1888], ["Ge", 0.8778, 0.125, 0.1888], ["Si", 0.6223, 0.875, 0.1888], ["Ge", 0.8778, 0.625, 0.1888], ["Si", 0.0027, 0.25, 0.151], ["Ge", 0.2472, 0.0, 0.151], ["Si", 0.0027, 0.75, 0.151], ["Ge", 0.2472, 0.5, 0.151], ["Si", 0.5027, 0.25, 0.151], ["Ge", 0.7472, 0.0, 0.151], ["Si", 0.5027, 0.75, 0.151], ["Ge", 0.7472, 0.5, 0.151], ["Si", 0.1223, 0.125, 0.1133], ["Ge", 0.3778, 0.375, 0.1133], ["Si", 0.1223, 0.625, 0.1133], ["Ge", 0.3778, 0.875, 0.1133], ["Si", 0.6223, 0.125, 0.1133], ["Ge", 0.8778, 0.375, 0.1133], ["Si", 0.6223, 0.625, 0.1133], ["Ge", 0.8778, 0.875, 0.1133], ["Si", 0.0024, 0.0016, 0.0739], ["Ge", 0.2479, 0.2466, 0.0752], ["Si", 0.9977, 0.5056, 0.0768], ["Ge", 0.242, 0.7526, 0.0762], ["Si", 0.5012, 0.0013, 0.0761], ["Ge", 0.7472, 0.2515, 0.0743], ["Si", 0.5048, 0.4956, 0.0742], ["Ge", 0.7516, 0.7441, 0.0754], ["Si", 0.118, 0.3803, 0.0409], ["Ge", 0.4062, 0.1517, 0.0384], ["Si", 0.1262, 0.8803, 0.0353], ["Ge", 0.3772, 0.6274, 0.0411], ["Si", 0.6279, 0.3764, 0.0328], ["Ge", 0.8844, 0.1337, 0.0356], ["Si", 0.6209, 0.8678, 0.0398], ["Ge", 0.9029, 0.648, 0.0368], ["Si", 0.9809, 0.2922, 0.0008], ["Ge", 0.2899, 0.9954, 0.0072], ["Si", 0.0575, 0.7554, 0.9867], ["Ge", 0.2299, 0.5231, 0.0047], ["Si", 0.5773, 0.2459, 0.9841], ["Ge", 0.732, 0.0124, 0.0048], ["Si", 0.4736, 0.7695, 0.0039], ["Ge", 0.7786, 0.5033, 0.002], ["O", 0.7434, 0.0958, 0.8975], ["Nb", 0.9057, 0.9539, 0.7458], ["O", 0.3016, 0.3899, 0.7042], ["O", 0.2205, 0.2881, 0.9143], ["Nb", 0.8597, 0.9246, 0.4509], ["Si", 0.9883, 0.4504, 0.8798], ["Nb", 0.2395, 0.5211, 0.6774], ["O", 0.5128, 0.8204, 0.6528], ["O", 0.5595, 0.9488, 0.9121], ["Si", 0.8034, 0.1252, 0.5235], ["O", 0.0566, 0.2418, 0.9662], ["Nb", 0.3683, 0.3533, 0.9321], ["O", 0.2694, 0.6713, 0.7619], ["O", 0.7454, 0.9103, 0.6338], ["O", 0.2662, 0.462, 0.5569], ["O", 0.264, 0.6979, 0.6516], ["Nb", 0.8163, 0.3682, 0.4379], ["O", 0.9721, 0.9987, 0.7001], ["O", 0.7789, 0.8967, 0.7811], ["Nb", 0.0441, 0.4025, 0.8025], ["O", 0.7119, 0.5876, 0.8846], ["Nb", 0.5379, 0.2653, 0.5467], ["O", 0.2892, 0.9087, 0.7958], ["O", 0.5467, 0.1181, 0.5816], ["O", 0.1272, 0.5769, 0.7115], ["Nb", 0.2861, 0.5111, 0.4251], ["Nb", 0.6075, 0.4461, 0.771], ["Nb", 0.3088, 0.3719, 0.5171], ["O", 0.4625, 0.2357, 0.8994], ["O", 0.6814, 0.358, 0.8709], ["O", 0.3781, 0.6103, 0.7003], ["O", 0.3634, 0.1192, 0.8134], ["O", 0.4876, 0.57, 0.765], ["O", 0.4833, 0.4045, 0.521], ["Nb", 0.8483, 0.6765, 0.9246], ["O", 0.3808, 0.2153, 0.5333], ["O", 0.6776, 0.2649, 0.7828], ["O", 0.9971, 0.5434, 0.7769], ["O", 0.1188, 0.6404, 0.5823], ["Nb", 0.3936, 0.7956, 0.6806], ["O", 0.0127, 0.7927, 0.7407], ["O", 0.2889, 0.4581, 0.9636], ["O", 0.4821, 0.4802, 0.9178], ["O", 0.8361, 0.113, 0.7497], ["Si", 0.0851, 0.2389, 0.9232], ["O", 0.1098, 0.131, 0.5711], ["O", 0.479, 0.3618, 0.8209], ["O", 0.9267, 0.722, 0.9663], ["O", 0.0449, 0.3528, 0.5781], ["Nb", 0.6646, 0.9888, 0.5923], ["O", 0.6833, 0.2133, 0.5234], ["O", 0.949, 0.0333, 0.6299], ["O", 0.7034, 0.8876, 0.8561], ["O", 0.1535, 0.8894, 0.6093], ["O", 0.9346, 0.4125, 0.4032], ["Si", 0.4539, 0.8728, 0.8925], ["Nb", 0.503, 0.2179, 0.8049], ["O", 0.1292, 0.1374, 0.3907], ["Nb", 0.1009, 0.0468, 0.615], ["O", 0.768, 0.2121, 0.4234], ["Si", 0.7343, 0.4831, 0.8545], ["O", 0.2683, 0.3484, 0.4078], ["O", 0.8775, 0.8271, 0.9013], ["O", 0.7848, 0.0361, 0.5584], ["O", 0.1301, 0.5472, 0.4016], ["Nb", 0.1716, 0.9606, 0.9226], ["O", 0.0978, 0.737, 0.8083], ["O", 0.8778, 0.4546, 0.8502], ["O", 0.8046, 0.1057, 0.8189], ["O", 0.5937, 0.8693, 0.5732], ["O", 0.7578, 0.8388, 0.4183], ["O", 0.6813, 0.4682, 0.4292], ["O", 0.2331, 0.0436, 0.962], ["O", 0.4839, 0.7281, 0.8953], ["O", 0.7034, 0.4718, 0.7359], ["O", 0.2686, 0.4292, 0.6313], ["O", 0.1726, 0.3564, 0.7812], ["O", 0.0877, 0.5488, 0.6424], ["O", 0.5332, 0.9846, 0.7902], ["O", 0.5466, 0.3398, 0.5933], ["O", 0.0756, 0.1007, 0.9096], ["O", 0.3459, 0.1607, 0.7088], ["Nb", 0.1501, 0.472, 0.5965], ["O", 0.6505, 0.2718, 0.945], ["O", 0.6793, 0.1439, 0.6389], ["Si", 0.3998, 0.657, 0.7434], ["O", 0.3824, 0.872, 0.9894], ["O", 0.881, 0.3865, 0.9861], ["O", 0.0998, 0.8431, 0.9502], ["O", 0.1529, 0.2861, 0.5178], ["O", 0.4165, 0.1039, 0.6421], ["O", 0.4394, 0.9127, 0.8502], ["O", 0.3235, 0.8964, 0.9102], ["Nb", 0.8725, 0.9034, 0.6661], ["O", 0.4531, 0.787, 0.7303], ["Si", 0.3142, 0.0832, 0.6727], ["O", 0.6137, 0.6486, 0.389], ["O", 0.1411, 0.637, 0.9832], ["Si", 0.4051, 0.9777, 0.8125], ["O", 0.8667, 0.3744, 0.482], ["O", 0.0201, 0.9776, 0.7863], ["O", 0.4133, 0.8964, 0.3935], ["O", 0.4548, 0.4936, 0.4173], ["O", 0.7985, 0.8654, 0.7095], ["O", 0.5112, 0.6795, 0.9697], ["Nb", 0.6279, 0.2234, 0.8956], ["O", 0.6077, 0.1055, 0.9912], ["O", 0.9889, 0.3267, 0.9028], ["O", 0.1872, 0.122, 0.6532], ["O", 0.9304, 0.8175, 0.4761], ["O", 0.4369, 0.2686, 0.9702], ["O", 0.968, 0.5677, 0.905], ["O", 0.3031, 0.684, 0.4209], ["Nb", 0.5739, 0.6227, 0.9256], ["Nb", 0.5422, 0.2192, 0.632], ["Nb", 0.1318, 0.8945, 0.8163], ["Si", 0.0542, 0.2433, 0.5471], ["O", 0.7815, 0.9651, 0.9602], ["O", 0.8122, 0.0485, 0.4864], ["O", 0.0997, 0.4455, 0.8511], ["O", 0.9718, 0.7736, 0.6507], ["O", 0.303, 0.9419, 0.6832], ["O", 0.6902, 0.7627, 0.929], ["O", 0.9793, 0.9826, 0.4181], ["O", 0.9196, 0.2909, 0.7907], ["O", 0.1335, 0.9243, 0.8645], ["O", 0.2769, 0.4679, 0.4752], ["Nb", 0.0954, 0.6638, 0.7569], ["O", 0.5999, 0.0779, 0.3921], ["O", 0.7333, 0.561, 0.9552], ["O", 0.59, 0.1397, 0.8422], ["O", 0.4793, 0.3092, 0.75], ["O", 0.9261, 0.2011, 0.5318], ["Nb", 0.1143, 0.7258, 0.6261], ["Si", 0.8108, 0.1988, 0.7848], ["Nb", 0.7373, 0.9303, 0.9126], ["O", 0.6857, 0.5081, 0.8139], ["Si", 0.4106, 0.2929, 0.7112], ["Nb", 0.6909, 0.9773, 0.8164], ["O", 0.504, 0.3024, 0.6768]]}, "definitions": "The barrier for holes is the channel's valence edge less the insulator's, and that for electrons is the insulator's conduction edge less the channel's. By our own rule, the glass's valence edge passes over one filled level for every 20 anions, which in oxides usually puts it 0.2 to 0.7 eV under the highest, and with nitrogen can put it further. Its conduction edge passes over up to as many empty levels that are spread over fewer than ten atoms.", "run_times": ["r²SCAN and HSE06 on the channel's crystal in our DFT code (8 atoms): 40 s on 16 vCPUs (AMD EPYC).", "melt, quench and vibrations of the glass with PET-MAD, 6 runs (104 atoms): 1,826 to 2,383 s each on 4 vCPUs (AMD EPYC, Intel Xeon).", "r²SCAN relaxation of the glass in our DFT code, 6 runs (104 atoms): 190 to 416 s each on 16 vCPUs (AMD EPYC).", "levels of the glass in our DFT code, once with HSE06 and twice with dielectric-dependent PBE0, 6 runs (104 atoms): 345 to 528 s each on 16 vCPUs (AMD EPYC).", "melt and quench of the insulator on the channel with PET-MAD, 10 runs (228 atoms): 919 to 1,543 s each on 16 vCPUs (AMD EPYC).", "r²SCAN relaxation of the stack in our DFT code, 10 runs (228 atoms): 334 to 1,679 s each on 16 vCPUs (AMD EPYC, Intel Xeon)."]}